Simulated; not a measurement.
{"formula": "Mg2CdSe3", "space_group": "Cc", "property": "vacancy", "of": {"defect": "Se vacancy", "site": ["Se", "4a", 0.3707, 0.0874, 0.1184], "charge": 0}, "method": {"name": "r²SCAN+rVV10 supercell, relaxed in a fixed cell", "program": "dft", "known_error": "In 25 pure metals the vacancy's energy was 0.3 eV from the measured one on average and up to 1.1 eV off, and five vacancies other than O's in compounds with a gap were 0.2 to 1.1 eV too low; no alloy or metallic compound was checked, and of magnetic compounds only two oxides, whose O vacancies were 0.3 and 0.9 eV too high."}, "notes": ["It is in a supercell of 60 atoms that repeats every 12.0 Å.", "In the compound the chemical potential of Se is at most its element's, and wherever it is lower, the vacancy costs less by as much.", "Only the neutral defect was calculated, though in a crystal with a gap a charged one may cost less.", "An element's sites are numbered in the order in which the structure lists them.", "The remaining notes are on the crystal's structure and ground state.", "The gap in r²SCAN+rVV10 is typically 20 to 30% too narrow, by our tests."], "structure": {"cell": {"a": 7.327, "b": 12.691, "c": 7.33, "beta": 109.48}, "sites": [["Mg", "4a", 0, 0.0828, 0], ["Mg", "4a", 0.0017, 0.2488, 0.5], ["Cd", "4a", 0.0019, 0.415, 0.001], ["Se", "4a", 0.3707, 0.0874, 0.1184], ["Se", "4a", 0.373, 0.2552, 0.6287], ["Se", "4a", 0.385, 0.4168, 0.129]], "relaxed_in": "r²SCAN+rVV10", "starting_structure": "a calculated one from the Alexandria database"}, "values": {"formation_energy_with_its_atom_put_in_its_element_eV": 3.44, "the_same_with_no_atom_moved_eV": 4.33, "element_as": "trigonal Se (space group P3_121)", "change_of_net_moment_muB": 0.0}, "ground_state": {"method": "r²SCAN+rVV10", "program": "dft", "energy_above_hull_meV_per_atom": 17, "magnetic_order": "none"}, "notes_on_the_results": {"notes": ["Of the sites that DFT relaxed, the cheapest is Se1.", "Relaxing moves the nearest atoms: 2 Mg by 0.01 to 0.11 Å outwards; 2 Cd by 0.73 Å inwards. The only distance that shortens by 0.4 Å or more, to under 3.6 Å, is Cd–Cd, from 4.25 to 2.92 Å.", "The crystal's gap in r²SCAN+rVV10 is 2.45 eV, and the vacancy leaves no level deep in it, and no free electrons or holes. Its filled levels lie up to about 0.3 eV above the valence band, so any electrons that it frees lie there or lower.", "A learned potential (PET-OMat) gave DFT its first guesses, and found no other low minimum by pushing the atoms around this vacancy. From the undistorted crystal, DFT reached the same energy. Also relaxed: Se3, 0.39 eV higher (its largest move is Cd's 0.96 Å, its shortest new contact is Cd–Mg at 3.31 Å and its highest filled level lies about 0.3 eV above the valence band); Se2, 0.42 eV higher (its largest move is Cd's 0.95 Å, its shortest new contact is Cd–Mg at 3.32 Å and its highest filled level lies about 0.3 eV above the valence band)."]}, "run_times": {"this_property": ["The learned potential PET-OMat, relaxations of a supercell with a vacancy (59 atoms, 3 defect positions): 57 s on 16 vCPUs (AMD EPYC).", "r²SCAN+rVV10 relaxation in a fixed cell, 4 runs (6 k-points): from 49 s (59 atoms, 4 steps) to 79 s (60 atoms, 4 steps) on 16 vCPUs (Intel Xeon), summing to 4.6 min.", "r²SCAN+rVV10 single point, 7 runs (59 atoms): from 78 s (15 k-points) to 1.9 min (6 k-points, spin-polarised) on 16 vCPUs (Intel Xeon), summing to 11 min.", "r²SCAN+rVV10 single point, 9 runs: from 13 s (12 atoms, 30 k-points) to 7.9 min (59 atoms, 6 k-points, spin-polarised) on 4 vCPUs, summing to 24 min.", "r²SCAN+rVV10 single point, 2 runs (59 atoms, 6 k-points): 21 to 23 s each on 16 vCPUs (AMD EPYC).", "r²SCAN+rVV10 relaxation in a fixed cell (59 atoms, 6 k-points, 8 steps): 5 s on one H100 GPU.", "r²SCAN+rVV10 relaxation in a fixed cell, 2 runs (59 atoms, 6 k-points, 8 steps): 55 to 57 s each on 16 vCPUs (AMD EPYC).", "Together these used 6.5 vCPU-hours and 5 s of an H100.", "Its runs, timed or not, include those on the perfect crystal, but not any shared ones behind its element's energy."]}}